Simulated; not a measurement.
{"formula": "Rb5CuSb2", "space_group": "R-3m", "property": "refractive index and optical absorption", "method": {"name": "r²SCAN+rVV10 by independent particles, moved to HSE06's gap, without excitons, local fields, phonons or spin–orbit coupling", "program": "dft", "known_error": "In our tests on 54 crystals with direct gaps over 1.2 eV, it missed the refractive index measured below the gap by 3% on average, while Abbe numbers were about a quarter too high, and absorption near the edge was often only half the measured."}, "notes": ["If p, d or f levels of Sb form a band edge, spin–orbit coupling mixes them, which can brighten a weak or forbidden transition, though not one that parity forbids, and can shrink the spread between polarisations.", "The onsets share the error of HSE06's gap. In our tests on 80 compounds of Cu or Ag, HSE06 missed the measured gap by 0.35 eV on average, and was usually too narrow.", "The remaining notes are on the crystal's structure and ground state.", "Without spin–orbit coupling, a narrow gap in r²SCAN+rVV10 of a compound of Sb, Te, Hg or Tl can be too wide as well as too narrow."], "caution": "Some of these results are doubtful; see the notes after them.", "structure": {"cell": {"a": 6.135, "c": 28.581}, "sites": [["Rb", "3a", 0, 0, 0], ["Rb", "6c", 0, 0, 0.1398], ["Rb", "6c", 0, 0, 0.2838], ["Cu", "3b", 0, 0, 0.5], ["Sb", "6c", 0, 0, 0.4134]], "relaxed_in": "r²SCAN+rVV10", "starting_structure": "a calculated one from the Open Quantum Materials Database"}, "values": {"refractive_index_at_long_wavelengths": 2.5, "electronic_permittivity": 6.24, "refractive_index_at_589_nm": 3.28, "refractive_index_at_589_nm_by_polarisation": {"across c": 2.95, "along c": 3.86}, "birefringence_at_long_wavelengths": 0.357, "birefringence_at_589_nm": 0.91, "abbe_number": null, "onset_of_direct_absorption_at_1_per_μm_eV": 2.1, "onset_above_band_gap_eV": 0.71, "onset_of_direct_absorption_at_10_per_μm_eV": 2.33, "direct_absorption_at_589_nm_per_μm": 1.1, "efficiency_of_an_ideal_solar_cell_0.5_μm_thick_by_direct_absorption_percent": 15.5}, "ground_state": {"method": "r²SCAN+rVV10", "program": "dft", "energy_above_hull_meV_per_atom": 1, "magnetic_order": "none"}, "notes_on_the_results": {"notes": ["Every transition is moved up by 0.21 eV, which makes the least direct gap 1.60 eV, as in HSE06. The band gap in HSE06 is 1.39 eV, and without phonons nothing is absorbed between the two.", "The transition across r²SCAN+rVV10's least direct gap, at Γ, is forbidden or nearly so: its Kane energy 2|p|²/m is under 0.01 eV. The first transition at that point whose mean Kane energy is 1 eV or more lies 0.53 eV higher.", "Direct absorption that is under 1 per μm, but can still matter in a thick piece, begins at the least direct gap of 1.60 eV.", "Some polarisation reaches 1 per μm at 2.02 eV, and at 2.13 eV all of them do, a spread of 0.11 eV. By axis, it is first reached at 2.02 eV across c and 2.13 eV along c.", "Up to 9 eV, the mean ε₂, smoothed by 0.1 eV, has a peak of 9.2 at 2.6 eV.", "Light of 589 nm lies above the direct gap, so the index there is the real part of a complex one, which we haven't tested and which can change fast with the wavelength. The mean index rises by 0.4483 from 656 to 486 nm, for an Abbe number of 5.1, which doesn't count, since the crystal absorbs at or near those wavelengths.", "Sunlight (AM1.5G) offers 33.3 mA/cm² above the band gap of 1.39 eV, of which a film 500 nm thick on a mirror, with no reflection at its front, absorbs 15.7 by direct transitions. With only the radiative loss of a perfect absorber with that gap, a film's efficiency would be 15.5%.", "Spin–orbit coupling, which is left out, narrows the least direct gap by 0.16 eV, and may move the onsets by as much. The absorption at 589 nm could then be much stronger."]}, "run_times": {"this_property": ["HSE06 single point with band energies (8 atoms, 49 k-points, bands at 4 k-points): 33 s on 16 vCPUs (Intel Xeon).", "r²SCAN+rVV10 single point with independent-particle optics (8 atoms, 64 k-points, 100 bands, k·p interpolation between the k-points): 17 s on 4 vCPUs (AMD EPYC).", "r²SCAN+rVV10 single point with independent-particle optics (8 atoms, 64 k-points, 1 k-point for the optics, 15 empty bands): 14 s on 4 vCPUs (AMD EPYC).", "Together these used 11 vCPU-minutes."]}}